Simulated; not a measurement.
{"material": "C2/m Pt₃Si(10-1) on Cmce CoGe₂(201)", "family": "joints between two conductors", "design": {"substrate": "CoGe2", "film": "Pt3Si", "fit": 1}, "method": "One abrupt interface between two stoichiometric slabs in vacuum, at 0 K, with the film strained to the substrate. Indices are on the axes of each space group's standard setting. Each crystal was relaxed beforehand in r²SCAN+rVV10 in VASP. The learned potential PET-MAD ranked its faces and endings, and with D3 chose the arrangement, and but for magnetic metals and some other magnets set the film's thinning and inner displacements and each slab's far face, which DFT holds as they are. r²SCAN+rVV10 in our DFT code (PAW, 480 eV, dipole correction) relaxed up to 6 Å on each side of the interface, and the same atoms of each slab alone, for up to three pairs of endings. The values are those of the pair with the highest work of separation less the cost of its two cuts, which is the potential's less what the bare slabs gain in DFT.", "check_against_measurements": {"summary": "The works were compared with published values for 30 pairs. The 6 pairs of solid elements, whose values rest on estimated surface energies, were 0.27 J/m² off (root mean square), but the 24 of a metal on a carbide, nitride or boride, mostly measured as liquid drops and then raised by 28% (the median by which the solid metals' calculated surface energies exceed their liquids' measured surface tensions), were 1.3 J/m² too high on average, and their differences hardly beat predicting none (1.15 against 1.26 J/m²). The work functions of 41 faces, nearly all of elements, were 0.31 eV off, and 0.11 eV too low on average. Works between other compounds, and the distance, are unchecked. About a fifth of the library was added after this comparison: most of its magnets, ordered alloys and semimetals, every crystal of over 24 atoms, and those with Pr, Nd or a noble gas.", "properties": {"work of separation": {"bar": "missed, with an error in a change of 1.18 J/m², against a bar of 0.45 and 1.44 for predicting no change", "least_change_taken_as_resolved": "1.45 J/m²"}, "contact potential": {"bar": "missed, with an error in a change of 0.41 eV, against a bar of 0.30 and 0.82 for predicting no change", "least_change_taken_as_resolved": "0.45 eV"}}}, "warnings": ["Nothing tests how far the two crystals would react in time, or whether this interface could be grown. Other faces, endings or oxygen contents can give very different values."], "substrate": {"formula": "CoGe2", "space_group": "Cmce", "lattice_lengths_A": [10.748, 5.582, 5.584], "face": "(201)", "cells_in_the_ending": 1, "outer_planes_before_relaxing": "CoGe, CoGe₂ at 0.4 Å, Ge at 0.7 Å, CoGe at 2.1 Å", "on_the_relaxed_bare_face": "each element's outermost atom lies at a depth of 0.0 Å for Ge and 0.3 Å for Co", "bare_work_function_eV": 4.83}, "film": {"formula": "Pt3Si", "space_group": "C2/m", "lattice_lengths_A": [7.682, 7.844, 5.382], "face": "(10-1)", "cells_in_the_ending": 1, "outer_planes_before_relaxing": "Si, Pt at 0.3 Å, Pt₄ at 1.1 Å, Pt at 1.9 Å", "on_the_relaxed_bare_face": "each element's outermost atom lies at a depth of 0.0 Å for Si and 0.4 Å for Pt", "note": "The lattice lengths are the unstrained crystal's, and the bare levels the strained film's.", "bare_work_function_eV": 5.2}, "fit": "2 cells of Pt₃Si(10-1) on 2 of CoGe₂(201), with [101] along [010], in 86.5 Å² and 152 atoms; the film is strained by −0.6% and −1.2% in the plane and +1.2% along its normal", "values": {"work_of_separation_J_per_m2": 2.52, "shortest_distance_across_A": 2.16, "contact_potential_eV": 0.37}, "standard_errors": {}, "definitions": {"work_of_separation_J_per_m2": "The energy to part the interface into two relaxed slabs, with the film still strained.", "shortest_distance_across_A": "The shortest distance between an atom of the substrate and one of the film.", "contact_potential_eV": "The film's work function less the substrate's, on the bare faces that join."}, "search": ["the learned potential PET-MAD, with D3's dispersion, relaxed 32 placings, and has a work of separation of 2.73 J/m² for this one", "CoGe₂ ends, before relaxing and in one cell of its face, in CoGe, CoGe₂ at 0.4 Å, Ge at 0.7 Å, CoGe at 2.1 Å", "Pt₃Si ends, before relaxing and in one cell of its face, in Si, Pt at 0.3 Å, Pt₄ at 1.1 Å, Pt at 1.9 Å"], "other_endings": [], "bonding": "shortest distance across 2.16 Å (Si–Co, the film's atom first); contacts within 1.17 times their covalent radii and 0.7 Å of both atoms' shortest: Si–Co 2.3 per nm² at 2.16–2.17 Å, Pt–Ge 17.3 per nm² at 2.47–2.75 Å, Pt–Co 4.6 per nm² at 2.52–2.89 Å, Si–Ge 2.3 per nm² at 2.64–2.68 Å", "structure": {"cell_A": [[5.582, 0.0, 0.0], [0.0, 15.5, 0.0], [0.0, 0.0, 38.4]], "symbols": "Ge Co Ge Ge Co Ge Ge Co Ge Ge Co Ge Ge Co Ge Ge Co Ge Ge Co Ge Ge Co Ge Ge Co Ge Ge Co Ge Ge Co Ge Ge Co Ge Ge Co Ge Ge Co Ge Ge Co Ge Ge Co Ge Ge Co Ge Ge Co Ge Ge Co Ge Ge Co Ge Ge Co Ge Ge Co Ge Ge Co Ge Ge Co Ge Si Pt Pt Pt Pt Pt Pt Si Si Pt Pt Pt Pt Pt Pt Si Si Pt Pt Pt Pt Pt Pt Si Si Pt Pt Pt Pt Pt Pt Si Si Pt Pt Pt Pt Pt Pt Si Si Pt Pt Pt Pt Pt Pt Si Si Pt Pt Pt Pt Pt Pt Si Si Pt Pt Pt Pt Pt Pt Si Si Pt Pt Pt Pt Pt Pt Si Si Pt Pt Pt Pt Pt Pt Si", "substrate_atoms": 72, "positions_from_the_learned_potential_A": [[1.52, 4.34, 7.04], [0.05, 2.55, 7.37], [4.19, 0.6, 7.27], [1.39, 0.56, 7.31], [2.77, 6.34, 7.47], [4.48, 4.68, 7.52], [0.82, 6.12, 8.83], [2.78, 4.53, 9.26], [4.18, 2.55, 9.23], [1.43, 2.55, 9.26], [2.79, 0.57, 9.38], [3.66, 6.81, 9.58], [4.71, 0.32, 10.84], [5.58, 6.55, 11.14], [4.17, 4.56, 11.19], [1.37, 4.58, 11.19], [5.57, 2.58, 11.23], [1.91, 1.08, 11.56], [3.67, 2.34, 12.75], [5.58, 0.8, 13.03], [4.22, 6.61, 13.1], [1.45, 6.62, 13.07], [2.81, 4.61, 13.13], [0.9, 3.07, 13.41], [4.7, 4.34, 14.55], [2.73, 2.86, 14.94], [1.29, 0.88, 15.08], [4.09, 0.85, 14.93], [0.07, 6.67, 15.01], [1.99, 5.14, 15.31], [3.76, 6.36, 16.54], [0.04, 4.86, 16.61], [1.35, 2.94, 16.98], [4.16, 2.91, 16.88], [5.32, 0.88, 16.92], [1.04, 6.84, 17.44], [4.31, 12.09, 7.04], [2.84, 10.3, 7.37], [1.4, 8.35, 7.27], [4.18, 8.31, 7.31], [5.56, 14.09, 7.47], [1.69, 12.43, 7.52], [3.61, 13.87, 8.83], [5.57, 12.28, 9.26], [1.39, 10.3, 9.23], [4.22, 10.3, 9.26], [0.0, 8.32, 9.38], [0.87, 14.56, 9.58], [1.91, 8.07, 10.84], [2.78, 14.3, 11.14], [1.38, 12.31, 11.19], [4.16, 12.33, 11.19], [2.78, 10.33, 11.23], [4.7, 8.83, 11.56], [0.88, 10.11, 12.82], [2.82, 8.62, 13.06], [1.38, 14.34, 13.14], [4.16, 14.29, 13.19], [5.56, 12.34, 13.24], [3.66, 10.88, 13.58], [1.85, 12.19, 14.77], [0.04, 10.6, 15.17], [4.22, 8.6, 15.01], [1.44, 8.61, 15.04], [2.72, 14.43, 15.16], [4.54, 12.65, 15.76], [0.61, 14.2, 16.85], [2.51, 12.87, 17.05], [4.73, 9.89, 17.33], [1.86, 10.61, 17.0], [2.87, 8.48, 16.98], [3.26, 15.32, 17.46], [0.98, 5.0, 31.36], [3.81, 1.12, 30.97], [2.56, 3.54, 30.38], [2.56, 14.21, 30.38], [5.34, 14.51, 30.43], [5.34, 3.24, 30.44], [1.34, 1.12, 29.56], [4.13, 5.0, 29.32], [3.65, 1.13, 28.76], [0.93, 5.0, 28.48], [5.28, 15.22, 27.69], [5.28, 2.53, 27.69], [2.47, 2.89, 27.63], [2.47, 14.86, 27.63], [4.09, 5.0, 26.95], [1.27, 1.13, 26.51], [0.89, 5.0, 26.14], [3.69, 1.12, 25.76], [2.46, 3.59, 24.97], [2.46, 14.16, 24.97], [5.25, 14.48, 24.97], [5.25, 3.26, 24.97], [1.23, 1.12, 24.18], [4.01, 5.0, 23.76], [3.62, 1.02, 23.43], [0.77, 4.99, 23.07], [5.23, 15.16, 22.11], [5.14, 2.47, 22.42], [2.37, 2.91, 22.24], [2.42, 14.88, 22.24], [3.92, 12.74, 21.47], [1.22, 1.15, 21.07], [1.7, 5.02, 20.8], [3.64, 1.22, 20.43], [2.89, 3.5, 19.04], [2.35, 14.14, 19.58], [5.16, 14.73, 19.19], [0.24, 3.31, 19.97], [1.51, 1.15, 18.71], [4.73, 4.87, 18.58], [0.98, 12.75, 31.36], [3.81, 8.87, 30.97], [2.56, 11.29, 30.38], [2.56, 6.46, 30.38], [5.34, 6.76, 30.43], [5.34, 10.99, 30.44], [1.34, 8.87, 29.56], [4.13, 12.75, 29.32], [3.65, 8.88, 28.76], [0.93, 12.75, 28.48], [5.28, 7.47, 27.69], [5.28, 10.28, 27.69], [2.47, 10.64, 27.63], [2.47, 7.11, 27.63], [4.09, 12.75, 26.95], [1.27, 8.88, 26.51], [0.89, 12.75, 26.14], [3.69, 8.87, 25.76], [2.46, 11.34, 24.97], [2.46, 6.41, 24.97], [5.25, 6.73, 24.97], [5.25, 11.01, 24.97], [1.23, 8.87, 24.18], [4.05, 12.75, 23.81], [3.55, 8.91, 23.42], [0.83, 12.75, 22.97], [5.09, 7.49, 22.34], [5.16, 10.3, 22.27], [2.37, 10.61, 22.19], [2.33, 7.06, 22.21], [4.02, 4.98, 21.39], [1.14, 8.85, 21.1], [0.6, 12.86, 20.6], [3.44, 8.75, 20.32], [2.17, 11.38, 19.51], [2.96, 6.4, 19.0], [0.14, 6.61, 19.86], [4.97, 10.91, 19.61], [1.04, 8.96, 18.74], [4.06, 12.73, 18.59]], "relaxed_positions_A": [[1.52, 4.34, 7.04], [0.05, 2.55, 7.37], [4.19, 0.6, 7.27], [1.39, 0.56, 7.31], [2.77, 6.34, 7.47], [4.48, 4.68, 7.52], [0.82, 6.12, 8.83], [2.78, 4.53, 9.26], [4.18, 2.55, 9.23], [1.43, 2.55, 9.26], [2.79, 0.57, 9.38], [3.66, 6.81, 9.58], [4.71, 0.32, 10.84], [5.58, 6.55, 11.14], [4.17, 4.56, 11.19], [1.37, 4.58, 11.19], [5.57, 2.58, 11.23], [1.91, 1.08, 11.56], [3.67, 2.33, 12.75], [5.57, 0.81, 13.03], [4.21, 6.58, 13.12], [1.44, 6.59, 13.1], [2.8, 4.57, 13.16], [0.89, 3.06, 13.44], [4.69, 4.32, 14.62], [2.73, 2.83, 14.98], [1.28, 0.84, 15.08], [4.09, 0.84, 14.93], [0.07, 6.61, 15.09], [1.97, 5.08, 15.36], [3.74, 6.33, 16.56], [0.02, 4.78, 16.72], [1.36, 2.87, 17.04], [4.16, 2.83, 16.93], [5.3, 0.78, 16.94], [0.99, 6.92, 17.36], [4.31, 12.09, 7.04], [2.84, 10.3, 7.37], [1.4, 8.35, 7.27], [4.18, 8.31, 7.31], [5.56, 14.09, 7.47], [1.69, 12.43, 7.52], [3.61, 13.87, 8.83], [5.57, 12.28, 9.26], [1.39, 10.3, 9.23], [4.22, 10.3, 9.26], [0.0, 8.32, 9.38], [0.87, 14.56, 9.58], [1.91, 8.07, 10.84], [2.78, 14.3, 11.14], [1.38, 12.31, 11.19], [4.16, 12.33, 11.19], [2.78, 10.33, 11.23], [4.7, 8.83, 11.56], [0.88, 10.1, 12.82], [2.82, 8.61, 13.05], [1.38, 14.33, 13.14], [4.16, 14.28, 13.18], [5.56, 12.33, 13.3], [3.67, 10.86, 13.56], [1.87, 12.16, 14.78], [0.06, 10.56, 15.16], [4.24, 8.56, 15.02], [1.46, 8.58, 15.04], [2.72, 14.41, 15.17], [4.56, 12.62, 15.76], [0.66, 14.15, 16.94], [2.54, 12.81, 17.02], [4.74, 9.89, 17.32], [1.84, 10.59, 17.0], [2.88, 8.46, 17.0], [3.25, 15.25, 17.44], [1.0, 4.98, 31.36], [3.83, 1.11, 30.98], [2.58, 3.52, 30.39], [2.58, 14.19, 30.39], [5.36, 14.49, 30.44], [5.36, 3.23, 30.44], [1.36, 1.11, 29.57], [4.15, 4.98, 29.33], [3.67, 1.11, 28.77], [0.95, 4.98, 28.48], [5.31, 15.2, 27.69], [5.3, 2.52, 27.7], [2.49, 2.87, 27.64], [2.49, 14.85, 27.64], [4.11, 4.98, 26.96], [1.29, 1.11, 26.52], [0.91, 4.98, 26.15], [3.71, 1.11, 25.76], [2.48, 3.57, 24.98], [2.48, 14.14, 24.97], [5.27, 14.46, 24.98], [5.27, 3.25, 24.97], [1.25, 1.1, 24.18], [4.04, 4.98, 23.79], [3.65, 1.06, 23.43], [0.8, 4.96, 23.07], [5.27, 15.16, 22.19], [5.19, 2.52, 22.36], [2.39, 2.88, 22.24], [2.45, 14.84, 22.28], [3.98, 12.73, 21.47], [1.23, 1.11, 21.09], [1.63, 4.99, 20.79], [3.64, 1.12, 20.5], [2.87, 3.43, 19.22], [2.38, 14.11, 19.61], [5.17, 14.61, 19.31], [0.18, 3.27, 19.84], [1.48, 1.07, 18.72], [4.55, 4.89, 18.61], [1.0, 12.73, 31.36], [3.83, 8.86, 30.98], [2.58, 11.27, 30.39], [2.58, 6.44, 30.39], [5.36, 6.74, 30.44], [5.36, 10.98, 30.44], [1.36, 8.86, 29.57], [4.15, 12.73, 29.33], [3.67, 8.86, 28.77], [0.95, 12.73, 28.48], [5.31, 7.45, 27.69], [5.3, 10.27, 27.7], [2.49, 10.62, 27.64], [2.49, 7.1, 27.64], [4.11, 12.73, 26.96], [1.29, 8.86, 26.52], [0.91, 12.73, 26.15], [3.71, 8.86, 25.76], [2.48, 11.32, 24.98], [2.48, 6.39, 24.97], [5.27, 6.71, 24.98], [5.27, 11.0, 24.97], [1.25, 8.85, 24.18], [4.05, 12.73, 23.82], [3.59, 8.86, 23.42], [0.84, 12.74, 23.03], [5.15, 7.43, 22.31], [5.18, 10.28, 22.3], [2.39, 10.62, 22.26], [2.35, 7.05, 22.26], [4.0, 4.99, 21.43], [1.15, 8.86, 21.14], [0.68, 12.8, 20.66], [3.43, 8.77, 20.4], [2.21, 11.34, 19.57], [2.86, 6.44, 19.06], [0.1, 6.58, 19.78], [4.98, 10.87, 19.64], [1.07, 8.95, 18.76], [4.06, 12.67, 18.56]], "largest_force_eV_per_A": 0.045}, "run_times": ["structure search with the learned potential PET-MAD and D3 (152 atoms): 368 s on 16 vCPUs (AMD EPYC).", "r²SCAN+rVV10 relaxation of a slab in our DFT code, 3 runs (72 to 152 atoms): 165 to 536 s each on 16 vCPUs (AMD EPYC, Intel Xeon).", "r²SCAN+rVV10 single point of a slab in our DFT code, 3 runs (72 to 152 atoms): 71 to 410 s each on 16 vCPUs (Intel Xeon)."]}